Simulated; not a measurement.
{"formula": "Ca2Pt2P", "space_group": "C2/c", "property": "plasma frequency and Fermi velocity", "method": {"name": "r²SCAN", "program": "The DFT code and BoltzTraP2 26.3.1", "known_error": "In our tests on 28 metals, its plasma frequencies missed the measured ones by 13% in the median and were mostly too high, most of all in the magnets Fe and FeSn, at 1.7 and 2.6 times the measured."}, "notes": ["BoltzTraP2 interpolated the bands from 774 irreducible k-points. The sums over the Fermi surface are at 300 K, without spin–orbit coupling. The plasma frequency is Drude's, unscreened. All electrons are taken to have one mean free path λ, which isn't calculated. Correlations that make electrons heavier are left out."], "values": {"plasma_frequency_eV": 2.61, "rms_fermi_velocity_1e5_m_per_s": 3.46, "resistivity_times_mean_free_path_1e-16_ohm_m2": 28.2, "lowest_plasma_frequency_eV": 1.43, "highest_plasma_frequency_eV": 3.84, "resistivity_times_mean_free_path_along_best_axis_1e-16_ohm_m2": 14.3, "resistivity_times_mean_free_path_along_worst_axis_1e-16_ohm_m2": 67.5}, "structure": {"cell": {"a": 9.534, "b": 5.468, "c": 7.863, "beta": 102.98}, "sites": [["Ca", "8f", 0.1518, 0.1214, 0.1585], ["Pt", "8f", 0.1256, 0.3832, 0.4869], ["P", "4e", 0, 0.6371, 0.25]], "relaxed_in": "r²SCAN", "starting_structure": "a calculated one from the Alexandria database"}, "ground_state": {"method": "r²SCAN", "program": "dft", "energy_above_hull_meV_per_atom": 104, "magnetic_order": "none"}, "notes_on_the_results": {"notes": ["The plasma frequency is 3.84 eV normal to the ab plane, 1.91 along b and 1.43 along a, with a root mean square of 2.61. On their own k-mesh, these sums have 0.43 states per eV and atom at the Fermi level.", "The resistivity times λ is 14.3 × 10⁻¹⁶ Ω m² normal to the ab plane, 46.3 along b and 67.5 along a, with a harmonic mean of 28.2."]}, "run_times": {"this_property": ["r²SCAN single point with band energies, 5 runs (10 atoms, 245 k-points): from 9 s (bands at 277 k-points) to 18 s (bands at 320 k-points) on 16 vCPUs (AMD EPYC), summing to 69 s.", "BoltzTraP2, band interpolation and Boltzmann transport, 3 runs (10 atoms, 4 bands): from 3 s (115 irreducible k-points) to 4 s (774 irreducible k-points) on 4 vCPUs (AMD EPYC), summing to 11 s.", "Together these used 19 vCPU-minutes."]}}